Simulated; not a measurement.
{"formula": "KNaPu2Br8", "space_group": "P2/m", "property": "relaxed structure and formation energy", "method": {"name": "r²SCAN+rVV10", "program": "dft", "known_error": "On compounds of Pa to Cm in our tests, with or without rVV10, it missed over 50 measured formation enthalpies by 0.07 to 0.08 eV per atom and 147 volumes by 2.2% on average."}, "notes": ["The values with spin–orbit coupling rest on a further run, with no atom moved and the spins started along c. All the others leave it out. With Pa to Cm we haven't tested the coupling's effect on the formation energy against measurement, and it can differ much between functionals and between programs.", "The hull is built from a list of measured and predicted phases of these elements, in the same method. Most of those were relaxed by a learned potential and then loosely by DFT, which in a few left the potential's cell as it was.", "In our tests the cohesive energies of Th to Cm missed by up to 1 eV per atom.", "The density takes Pu's mass number as 244.", "A label such as Br1 counts that element's sites, in the structure's order.", "The formation energy is relative to bcc K, bcc Na, distorted δ-Pu (not its usual form, antiferromagnetic in r²SCAN+rVV10, unlike the real metal) and solid Br₂.", "Our list of phases has no other structure of this formula, so none was compared.", "A partly filled 5f shell has several states in r²SCAN, and a calculation can end in one that is up to 0.1 eV per atom above the lowest, with another gap and another ranking of the magnetic orders.", "The moments on plutonium are the spins alone, without the orbital moment, which opposes the spin and is usually as large or larger. The real moments on plutonium, and their order, may be quite different, or they may vanish. With five 5f electrons plutonium's real moment is about 1 μB at most, and with six it is zero, so a larger spin here doesn't mean a larger real moment.", "Plutonium has no stable isotope, so this crystal is radioactive.", "Its gap is called direct or indirect in the zone of the magnetic cell, which is twice as large as the crystal's primitive cell and folds its bands. r²SCAN puts the filled 5f levels of plutonium too high and the empty ones too low, so the real gap may be much wider than r²SCAN's, as it was by 1.5 to 2 eV in our tests of three dioxides.", "With spin–orbit coupling a gap in r²SCAN+rVV10 is usually too narrow, so it needn't be nearer the real one than the gap without.", "r²SCAN+rVV10 can choose the wrong magnetic order, or give one to a crystal that really has none."], "structure": {"cell": {"a": 6.703, "b": 8.925, "c": 7.022, "beta": 92.59}, "sites": [["K", "1a", 0, 0, 0], ["Na", "1b", 0, 0.5, 0], ["Pu", "2l", 0.5, 0.2551, 0.5], ["Br", "2m", 0.2676, 0, 0.63], ["Br", "2n", 0.2616, 0.5, 0.6462], ["Br", "4o", 0.2597, 0.2684, 0.162]], "relaxed_in": "r²SCAN+rVV10", "before_relaxation": {"source": "a calculated one from the Alexandria database", "space_group": "P2/m", "cell": {"a": 7.017, "b": 8.905, "c": 7.267, "beta": 94.25}, "sites": [["K", "1a", 0, 0, 0], ["Na", "1b", 0, 0.5, 0], ["Pu", "2l", 0.5, 0.2543, 0.5], ["Br", "2m", 0.2816, 0, 0.6324], ["Br", "2n", 0.2778, 0.5, 0.6423], ["Br", "4o", 0.2574, 0.2679, 0.1721]]}}, "values": {"formation_energy_eV_per_atom": -1.873, "energy_above_hull_meV_per_atom": 66, "cohesive_energy_eV_per_atom": 3.65, "band_gap_eV": 1.07, "gap_is_direct": true, "least_direct_gap_eV": 1.07, "density_g_per_cm3": 4.71, "volume_Å3_per_atom": 34.97, "magnetic_order": "antiferromagnetic", "kind_of_order_is_decided_in_this_method": true, "net_moment_μB_per_formula_unit": 0.0, "formation_energy_with_spin_orbit_eV_per_atom": -1.851, "band_gap_with_spin_orbit_eV": 0.89, "dimensions_of_bonding": 3, "is_polar": false, "nearest_neighbours_Å": {"Pu–Br": 2.81, "Na–Br": 2.9, "K–Br": 3.14}, "neighbours": {"K": "6 Br (4 at 3.14 and 2 at 3.22 Å) [KBr₆ octahedron, angles 81 to 99°]", "Na": "6 Br (4 at 2.90 and 2 at 3.10 Å) [NaBr₆ octahedron]", "Pu": "6 Br (2 at 2.81, 2 at 2.92 and 2 at 2.93 Å) [PuBr₆ octahedron, angles 78 to 100°]", "Br1": "2 Pu at 2.93 Å (102° apart) and 1 K at 3.22 Å", "Br2": "2 Pu at 2.92 Å and 1 Na at 3.10 Å", "Br3": "1 Pu at 2.81 Å, 1 Na at 2.90 Å and 1 K at 3.14 Å"}, "lowest_mixture_of_other_formulas": [{"formula": "PuBr3", "space_group": "C2/m", "share_of_atoms": 0.5, "formation_energy_eV_per_atom": -1.936, "structure_is_from": "the Materials Project"}, {"formula": "K2PuBr5", "space_group": "Pnma", "share_of_atoms": 0.333, "formation_energy_eV_per_atom": -2.012, "structure_is_by_analogy": true}, {"formula": "NaBr", "space_group": "Fm-3m", "share_of_atoms": 0.167, "formation_energy_eV_per_atom": -1.8, "structure_is_from": "the Materials Project"}], "energy_above_that_mixture_meV_per_atom": 66}, "notes_on_the_results": {"notes": ["DFT reaches this structure both by itself and after a learned potential has taken the relaxation's first steps. No distortion of lower symmetry was looked for, except any that an order of spins or orbitals brings, so the crystal may be unstable against one.", "The lowest orders that were compared lie within 1 meV per magnetic atom of each other, so in this method the crystal would order only below about 10 K, if at all, unless other pairs of spins couple more strongly.", "Through its 6 Br, Na shares corners with 8 Pu. Through its 6 Br, Pu shares edges with 2 Pu, and corners with 4 Na. That count leaves out K."]}, "run_times": {"relaxation_and_ground_state": ["The learned potential PET-OMat, first guess at the structure, which DFT may not use (12 atoms): 9 s on 4 vCPUs (AMD EPYC).", "r²SCAN+rVV10 single point, 3 runs (12 atoms, spin-polarised): from 1.9 min (32 k-points, light settings) to 2.9 min (24 k-points) on 4 vCPUs (Intel Xeon), summing to 7.4 min.", "r²SCAN+rVV10 single point, 22 runs (spin-polarised): from 20 s (12 atoms, 36 k-points, light settings) to 2.9 min (24 atoms, 48 k-points) on 16 vCPUs, summing to 21 min.", "r²SCAN+rVV10 relaxation, 2 runs (12 atoms, spin-polarised): 3.7 min (24 k-points, 7 steps) and 6.4 min (48 k-points, 11 steps) on 16 vCPUs (Intel Xeon).", "r²SCAN+rVV10 single point with band energies, 3 runs (24 atoms, spin-polarised): from 56 s (12 k-points, bands at 11 k-points) to 2.4 min (48 k-points, bands at 55 k-points) on 16 vCPUs (Intel Xeon), summing to 4.8 min.", "r²SCAN+rVV10+SOC single point with band energies, 2 runs (24 atoms, 12 k-points): 10 min (bands at 11 k-points) and 49 min (with a search for the band edges over many further k-points) on 16 vCPUs (Intel Xeon).", "Together these used 26 vCPU-hours."]}}